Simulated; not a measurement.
{"formula": "Rb2Y2NpO6", "space_group": "C2/m", "property": "orbital make-up of the electronic states", "method": {"name": "r²SCAN+U (U = 1 eV on Np), with Löwdin's projections of the states", "program": "dft", "known_error": "We haven't tested it with a U on an f shell, and without a U another choice of orbitals often changes a share by 10 to 60% of itself, and typically moves a centre by 0.1 eV, or by 0.3 for an early metal's d and 0.7 for a metal's p."}, "notes": ["The DFT code projects the states on free atoms' orbitals, made orthogonal by Löwdin's method, and our own script averages over energy, so counts and shares are approximate.", "A shell's centre is the mean energy of the middle 80% of its filled states, over all its element's atoms, and its marks are the means around their 10% and 90% points. Its count includes its share of the bonds, so a formally empty shell has one too.", "What a shell has below the lowest energy that is counted, as in the 2s bands of N, O and F, is left out, so its count can be short.", "Energies are from the valence-band top, and states are counted down to −12 eV, or −17 for Rb 4p. A shell may have gaps between its marks, so its centre is a mean and needn't be a level. Weight in a distant band can pull a mark far out, and the centre too.", "The U lowers the filled states of the shell that it acts on and raises the empty ones, so these figures depend on its size.", "In reality the 5f states of Np are much changed by spin–orbit coupling and by correlation, which are left out, so their figures are only a rough guide.", "The shares of the highest filled and the lowest empty state are means over any states that are degenerate with them. Those within 0.3 eV can differ, since a flatter band nearby can outweigh that state.", "The rest of the states lies in shells that aren't named, such as most elements' outer s, or in no orbital, as between the atoms. Most metals' empty p shells aren't projected on, so their neighbours' counts and shares take in part of that weight.", "The d shells of Y and Np are wide enough to take in part of the neighbours' states, so their weight in the filled states can be too high.", "These states are calculated without spin–orbit coupling, which would split Rb 4p.", "The remaining notes are on the crystal's structure and ground state.", "The ground state's moments on neptunium are the spins alone, without the orbital moments that spin–orbit coupling brings. The real moments on neptunium, and their order, may be quite different, or they may vanish.", "With spin–orbit coupling a gap in r²SCAN+U is usually too narrow, so it needn't be nearer the real one than the gap without.", "r²SCAN+U can choose the wrong magnetic order, or give one to a crystal that really has none."], "caution": "The crystal's structure or ground state is in some doubt; see the notes after the results.", "structure": {"cell": {"a": 6.04, "b": 10.444, "c": 6.929, "beta": 107.35}, "sites": [["Rb", "4g", 0, 0.1694, 0], ["Y", "4h", 0, 0.3344, 0.5], ["Np", "2c", 0, 0, 0.5], ["O", "4i", 0.2675, 0, 0.3354], ["O", "8j", 0.2181, 0.1679, 0.6652]], "relaxed_in": "r²SCAN+U (U = 1 eV on Np)", "starting_structure": "a calculated one from the Alexandria database"}, "values": {"filled_shells": {"Rb 4p": {"electrons_per_atom": 5.9, "centre_eV": -11.37, "lower_mark_eV": -11.9, "upper_mark_eV": -11.0}, "Y 4d": {"electrons_per_atom": 1.2, "centre_eV": -3.35, "lower_mark_eV": -4.1, "upper_mark_eV": -2.3}, "Np 6d": {"electrons_per_atom": 1.5, "centre_eV": -3.68, "lower_mark_eV": -4.3, "upper_mark_eV": -2.8}, "Np 5f": {"electrons_per_atom": 3.8, "centre_eV": -0.87, "lower_mark_eV": -3.0, "upper_mark_eV": 0.0}, "O 2p": {"electrons_per_atom": 4.9, "centre_eV": -2.9, "lower_mark_eV": -4.0, "upper_mark_eV": -2.0}}, "shares_within_0.3_eV_of_the_valence_band_top_percent": {"Np 5f": 81, "O 2p": 16, "Y 4d": 1, "the rest": 1}, "shares_within_0.3_eV_of_the_conduction_band_bottom_percent": {"Np 5f": 84, "Y 4d": 7, "O 2p": 5, "the rest": 3}, "shares_of_the_highest_filled_state_percent": {"Np 5f": 80, "O 2p": 18, "Y 4d": 1, "the rest": 1}, "shares_of_the_lowest_empty_state_percent": {"Np 5f": 79, "Y 4d": 12, "O 2p": 4, "the rest": 4}}, "ground_state": {"method": "r²SCAN+U", "program": "dft", "energy_above_hull_meV_per_atom": 30, "magnetic_order": "antiferromagnetic", "kind_of_order_is_decided_in_this_method": false}, "notes_on_the_results": {"notes": ["The highest energy at which Rb 4p holds most of the states is −10.98 eV, and the next band begins 6.40 eV above that.", "The remaining notes are on the crystal's structure and ground state.", "The magnetic order is undecided, since the lowest states are too close to rank with confidence.", "The gap depends on the order: in r²SCAN+U and on the same k-points, another state, with a net moment of 3.0 μB per formula unit, has a gap that is 0.11 eV narrower.", "The electrons with a U may settle in several states, and this is the lowest that a search found in this cell."]}, "run_times": {"this_property": ["r²SCAN+U single point with density of states (22 atoms, 60 k-points, 540-point k-mesh for the density of states, spin-polarised): 95 s on 16 vCPUs (AMD EPYC)."]}}